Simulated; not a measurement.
{"formula": "Sc2PtAl", "space_group": "P4/mmm", "property": "optical response and colour of a metal", "method": {"name": "r²SCAN", "program": "dft", "known_error": "In our tests on 21 metals, its reflectance near 633 nm missed the measured one by 4 percentage points in the median, but by 19 to 28 in copper, TiN and AuAl₂, and in an earlier test by 38 in VN."}, "notes": ["The spectrum is that of independent particles, without local fields or spin–orbit coupling. The free electrons' damping isn't calculated, but taken as 0.1 eV. The transitions between bands are smeared by 0.1 eV, and their lifetimes, which would smooth peaks and dips, are left out.", "A reflectance is a flat surface's at normal incidence, and the colour is that of its mirror reflection in daylight. They and ε are means over polarisations. The film is free-standing and has that mean ε, and the sunlight is AM1.5G. The sphere is far smaller than the wavelength, and a value for a range is a mean over photon energy.", "The lowest plasmon is taken as the first energy at which ε₁ rises through zero with an ε₂ under 2, or under 5 if that zero is sharp. The strongest peak of energy loss can lie far higher. Over 8 eV ε₁ often grazes zero, so the plasmon can be many eV wide, and another zero could have counted. Its energy hasn't been tested against measurement."], "structure": {"cell": {"a": 3.387, "c": 6.421}, "sites": [["Sc", "2g", 0, 0, 0.2387], ["Pt", "1c", 0.5, 0.5, 0], ["Al", "1d", 0.5, 0.5, 0.5]], "relaxed_in": "r²SCAN", "starting_structure": "a guess, made by putting other elements into a known structure and scaling its cell"}, "values": {"unscreened_plasma_energy_of_free_electrons_eV": 4.29, "least_unscreened_plasma_energy_over_polarisations_eV": 3.52, "polarisation_of_plasmon_and_onset": "across c", "lowest_plasmon_eV": 13.79, "interband_onset_eV": null, "reflectance_percent": {"450 nm": 47, "550 nm": 51, "633 nm": 55, "650 nm": 56}, "permittivity_at_633_nm": {"ε1": -2.5, "ε2": 19}, "interband_ε2": {"0.5 eV": 41, "0.75 eV": 29, "1 eV": 29, "1.25 eV": 31, "1.5 eV": 25, "2 eV": 18, "3 eV": 11, "5 eV": 13}, "plasmonic_quality_−ε1/ε2_at_633_nm": 0.13, "colour_CIELAB": {"L*": 77, "a*": 0, "b*": 5, "C*": 5}, "sunlight_absorbed_by_an_opaque_piece_percent": 43, "daylight_through_a_10_nm_film_percent": 27, "width_of_hyperbolic_range_eV": 0.0, "absorption_of_a_small_sphere_in_water_um2_per_um3": {"400 to 700 nm": 18, "700 to 1350 nm": 5.3}, "mean_interband_ε2_from_800_to_2500_nm": 30}, "ground_state": {"method": "r²SCAN", "program": "dft", "energy_above_hull_meV_per_atom": 66, "magnetic_order": "none"}, "notes_on_the_results": {"notes": ["The free electrons' plasma energy is 4.29 eV (4.6 across c and 3.5 along c). The plasmon is given for light polarised across c, where the crystal conducts best. That polarisation's ε₁ first rises through zero at 2.81 eV, but with an ε₂ of 12 that is too damped to count as a plasmon. The lowest zero that is sharp, or has little loss, is the plasmon at 13.79 eV.", "Up to 8 eV, the mean ε₂ of the transitions between bands has local peaks of 46 at 0.4 eV and 13 at 4.6 eV. For light polarised across c, the ε₂ of the transitions between bands is already over 1 at 0.3 eV, the lowest energy that is looked at, so no onset is given. A clear window, in which it stays under 1 just above the plasmon, is looked for only where the plasmon lies under 5 eV.", "At 633 nm, depending on the polarisation, it reflects 53% across c and 59% along c, a contrast of 5 points by the unrounded values.", "Between 0.5 and 5 eV, a small sphere of it in water absorbs with its most prominent peak at 3.72 eV, where its cross-section for each volume is 37 μm² per μm³ and ε is 0.94 + 8.0i. The sphere's plasmon needs ε₁ near −3.5 and a small ε₂.", "From 0.65 eV to 1.42 eV, ε₁ is negative for one polarisation and positive for another, and that is the widest of several such stretches. But to count as hyperbolic it has to be larger in size than ε₂ in both, and no such range is 0.05 eV wide. Within that stretch it comes nearest at 0.86 eV, where ε is −7.9 + 29i across c and 9.2 + 34i along c."]}, "run_times": {"this_property": ["r²SCAN single point with independent-particle optics (4 atoms, 810 k-points, 405-point k-mesh for the optics, 61 bands, k·p interpolation between the k-points): 24 s on 4 vCPUs (AMD EPYC)."]}}